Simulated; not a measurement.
{"formula": "ScAl2", "space_group": "Fd-3m", "property": "relaxed structure and ground state", "method": {"name": "PBEsol", "program": "dft", "in_general": "The crystal is relaxed with density functional theory in a plane-wave PAW code, using PBEsol, a GGA functional, with spin. DFT starts from a learned potential's guess (PET-MAD or PET-OMat) where that lies near the starting structure, and from the starting structure too where the guess goes far. A few collinear magnetic orders are tried wherever a moment survives, and the relaxation keeps the starting symmetry unless such an order lowers it. All this is at 0 K, for perfectly ordered crystals, without zero-point energy, spin–orbit coupling, a Hubbard U or long-range dispersion forces."}, "values": {"volume_Å3_per_atom": 17.77, "density_g_per_cm3": 3.08, "formation_energy_eV_per_atom": -0.492, "band_gap_eV": 0.0, "magnetic_order": "none"}, "structure": {"origin_choice": 2, "cell": {"a": 7.527}, "sites": [["Sc", "8a", 0.125, 0.125, 0.125], ["Al", "16d", 0.5, 0.5, 0.5]], "relaxed_in": "PBEsol", "starting_structure": "a calculated one from the Materials Project", "before_relaxation": {"space_group": "Fd-3m", "origin_choice": 2, "cell": {"a": 7.555}, "sites": [["Sc", "8a", 0.125, 0.125, 0.125], ["Al", "16d", 0.5, 0.5, 0.5]]}}, "notes_on_the_results": {"notes": ["Relaxed ScAl₂: space group Fd-3m, 6 atoms in the primitive cell, 17.77 Å³ per atom, 3.08 g/cm³", "Neighbours: Sc has 12 Al at 3.12 Å and 4 Sc at 3.26 Å. Al has 6 Al at 2.66 Å and 6 Sc at 3.12 Å [icosahedron].", "Formation energy: −0.492 eV per atom, from hcp Sc (space group P6_3/mmc) and fcc Al (space group Fm-3m).", "Magnetism: no moments. No lower state came from starting with parallel or opposed spins.", "Band gap (PBEsol): none, so it is a metal. The density of states at the Fermi level, averaged over about 0.1 eV, is 0.63 per eV per atom."]}, "run_times": {"this_calculation": ["PBEsol single point, 12 runs: from 4 s (6 atoms, 5×5×5 k-mesh, spin-polarised) to 10 s (12 atoms, 216 k-points, spin-polarised, light settings) on 4 vCPUs, summing to 65 s.", "PBEsol relaxation (6 atoms, 7×7×7 k-mesh, 4 steps): 4 s on 4 vCPUs (AMD EPYC).", "PBEsol single point with band energies (6 atoms, 432 k-points, bands at 83 k-points): 6 s on 4 vCPUs (Intel Xeon).", "Together these used 5.0 vCPU-minutes."]}}